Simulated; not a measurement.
{"formula": "Ba2Ga2O5", "space_group": "Imma", "property": "relaxed structure and formation energy", "method": {"name": "r²SCAN", "program": "dft", "known_error": "On oxides and halides in our tests, it missed measured formation enthalpies by 0.07 eV per atom and volumes by 1% on average. Its competing phases and elements may have used any of our builds. Put on one zero, their energies agreed within 0.13 meV per atom in nine of ten, but about one magnetic run in fifty ended in another state."}, "notes": ["The hull is built from a list of measured and predicted phases of these elements, in the same method. Most of those were relaxed by a learned potential and then loosely by DFT, which in a few left the potential's cell as it was.", "A label such as Ga1 counts that element's sites, in the structure's order.", "The formation energy is relative to bcc Ba, α-Ga and O₂ molecules.", "The gap in r²SCAN is typically 20 to 30% too narrow, by our tests."], "caution": "Some of these results are doubtful; see the notes after them.", "values": {"formation_energy_eV_per_atom": -2.465, "energy_above_hull_meV_per_atom": 100, "cohesive_energy_eV_per_atom": 5.13, "band_gap_eV": 1.78, "gap_is_direct": true, "least_direct_gap_eV": 1.78, "density_g_per_cm3": 6.31, "volume_Å3_per_atom": 14.44, "magnetic_order": "none", "dimensions_of_bonding": 3, "is_polar": false, "nearest_neighbours_Å": {"Ga–O": 1.83, "Ba–O": 2.61}, "neighbours": {"Ba": "9 O at 2.61 to 2.92 Å [1 more O at 3.29 Å]", "Ga1": "6 O (4 at 2.06 and 2 at 2.16 Å) [GaO₆ octahedron, angles 87 to 93°]", "Ga2": "4 O at 1.83 Å [GaO₄, with angles of 103, 104 and 137°]", "O1": "2 Ga at 1.83 Å (180° apart) and 4 Ba at 2.89 Å", "O2": "2 Ga at 2.06 Å (174° apart) and 4 Ba (2 at 2.67 and 2 at 2.81 Å)", "O3": "2 Ga at 1.83 and 2.16 Å (149° apart) and 3 Ba (1 at 2.61 and 2 at 2.92 Å)"}, "shortest_distances_of_other_pairs_Å": {"Ba–Ga": 3.3, "Ba–Ba": 3.61, "Ga–Ga": 3.66}, "lowest_mixture_of_other_formulas": [{"formula": "Ba3Ga4O9", "space_group": "P-1", "share_of_atoms": 0.711, "formation_energy_eV_per_atom": -2.528, "structure_is_from": "the Materials Project"}, {"formula": "Ba4Ga2O7", "space_group": "P2_1/c", "share_of_atoms": 0.289, "formation_energy_eV_per_atom": -2.658, "structure_is_from": "the Materials Project"}], "energy_above_that_mixture_meV_per_atom": 100}, "structure": {"cell": {"a": 5.769, "b": 15.347, "c": 5.87}, "sites": [["Ba", "8h", 0, 0.1176, 0.5007], ["Ga", "4a", 0, 0, 0], ["Ga", "4e", 0, 0.25, 0.0579], ["O", "4c", 0.25, 0.25, 0.25], ["O", "8g", 0.25, 0.0073, 0.25], ["O", "8h", 0, 0.1392, 0.9424]], "relaxed_in": "r²SCAN", "before_relaxation": {"source": "a guess, made by putting other elements into another crystal's structure, and relaxing or resizing it with learned potentials", "space_group": "Imma", "cell": {"a": 5.721, "b": 15.724, "c": 5.791}, "sites": [["Ba", "8h", 0, 0.1178, 0.4976], ["Ga", "4a", 0, 0, 0], ["Ga", "4e", 0, 0.25, 0.0523], ["O", "4c", 0.25, 0.25, 0.25], ["O", "8g", 0.25, 0.0066, 0.25], ["O", "8h", 0, 0.1406, 0.9421]]}}, "notes_on_the_results": {"notes": ["A learned potential took the relaxation's first steps, and DFT finished it. Its relaxation looked for no distortion of lower symmetry, except any that an order of spins or orbitals brings. A separate calculation of its harmonic phonons, in the same method, gave an imaginary mode. That may mean that the crystal would distort at 0 K. These values are for the structure as given.", "Through its 9 O, Ba shares faces with 3 Ba and 3 Ga, edges with 3 Ba and 4 Ga, and corners with 8 Ba and 1 Ga. Through its 6 O, Ga1 shares faces with 6 Ba, edges with 2 Ba, and corners with 6 Ga (Ga–O–Ga 149 to 174°). Through its 4 O, Ga2 shares edges with 6 Ba, and corners with 2 Ba and 4 Ga (Ga–O–Ga 149 to 180°).", "Learned potentials relaxed some other structures of this formula and put them higher, and DFT didn't calculate them, so one may still be lower. The nearest is in space group P4/mmm, and is estimated to lie about 35 meV per atom higher.", "The relaxed crystal is itself among the listed phases, one built by analogy with a form of Ba₂In₂O₅.", "No moments survive from a start with parallel spins.", "The band gap is direct, at Γ. The valence bands are as high at the zone-boundary point k = (0, 1, 0), to within 0.01 eV. Here k is in the reciprocal axes of the conventional cell."]}, "run_times": {"relaxation_and_ground_state": ["The learned potential PET-MAD, first guess at the structure, which DFT may not use (18 atoms): 14 s on 4 vCPUs (Intel Xeon).", "r²SCAN single point, 2 runs (18 atoms): 14 s (32 k-points, spin-polarised) and 20 s (147 k-points) on 4 vCPUs (AMD EPYC).", "r²SCAN relaxation (18 atoms, 32 k-points, 6 steps): 18 s on 4 vCPUs (AMD EPYC).", "r²SCAN single point with band energies (18 atoms, 32 k-points, bands at 61 k-points): 9 s on 16 vCPUs (AMD EPYC).", "r²SCAN single point with band energies (18 atoms, 32 k-points, bands at 8 k-points): 10 s on 4 vCPUs (AMD EPYC).", "Together these used 7.5 vCPU-minutes."]}}